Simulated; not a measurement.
{"formula": "MgZrCo4", "space_group": "F-43m", "property": "relaxed structure and formation energy", "method": {"name": "r²SCAN", "program": "dft", "known_error": "On magnetic metals in our tests, it missed measured formation enthalpies by 0.08 eV per atom and volumes by 2% on average. Its competing phases and elements may have used any of our builds. Put on one zero, their energies agreed within 0.13 meV per atom in nine of ten, but about one magnetic run in fifty ended in another state."}, "notes": ["A learned potential took the relaxation's first steps, and DFT finished it. No distortion of lower symmetry was looked for, except any that an order of spins or orbitals brings, so the crystal may be unstable against one.", "The hull is built from a list of measured and predicted phases of these elements, in the same method. Most of those were relaxed by a learned potential and then loosely by DFT, which in a few left the potential's cell as it was.", "In our tests the cohesive energies of 22 transition metals missed by 0.4 eV per atom on average, and a compound carries its elements' errors in proportion.", "The states at the Fermi level are averaged over about 0.1 eV.", "The formation energy is relative to hcp Mg, ω-Zr (lower in r²SCAN than its usual form) and ferromagnetic fcc Co (lower in r²SCAN than its usual form).", "Our list of phases has no other structure of this formula, so none was compared.", "r²SCAN puts the magnetic metals Cr, Fe and Co too low in energy beside many of their compounds, so one that has been made can seem unstable, most of all where that element is among its competing phases. In our tests, the formation energies of CoSb, Co₂P, Zr₂Co, HfCo₂, FeGe, FeSi and Cr₃Si lay about 0.1 to 0.2 eV per atom above measured ones, but those of Pt's alloys with Cr or Fe (CrPt₃, FePt, FePt₃ and Fe₃Pt) lay about as far below.", "r²SCAN can give a metal moments that are too large, or that the real one lacks, and can choose the wrong order."], "structure": {"cell": {"a": 6.869}, "sites": [["Mg", "4a", 0, 0, 0], ["Zr", "4c", 0.25, 0.25, 0.25], ["Co", "16e", 0.6246, 0.6246, 0.6246]], "relaxed_in": "r²SCAN", "before_relaxation": {"source": "a calculated one from the Alexandria database", "space_group": "F-43m", "cell": {"a": 6.862}, "sites": [["Mg", "4a", 0, 0, 0], ["Zr", "4c", 0.25, 0.25, 0.25], ["Co", "16e", 0.6255, 0.6255, 0.6255]]}}, "values": {"formation_energy_eV_per_atom": -0.15, "energy_above_hull_meV_per_atom": 7, "cohesive_energy_eV_per_atom": 4.53, "band_gap_eV": 0.0, "states_at_fermi_level_per_eV_per_atom": 1.24, "unenhanced_sommerfeld_coefficient_mJ_per_K2_per_mol_of_atoms": 2.92, "density_g_per_cm3": 7.2, "volume_Å3_per_atom": 13.5, "magnetic_order": "ferromagnetic", "kind_of_order_is_decided_in_this_method": true, "net_moment_μB_per_formula_unit": 5.28, "dimensions_of_bonding": 3, "is_polar": false, "nearest_neighbours_Å": {"Co–Co": 2.42, "Mg–Co": 2.85, "Zr–Co": 2.85}, "neighbours": {"Mg": "12 Co at 2.85 Å and 4 Zr at 2.97 Å", "Zr": "12 Co at 2.85 Å and 4 Mg at 2.97 Å", "Co": "6 Co (3 at 2.42 and 3 at 2.44 Å), 3 Zr at 2.85 Å and 3 Mg at 2.85 Å [icosahedron]"}, "lowest_mixture_of_other_formulas": [{"formula": "Zr6Co23", "space_group": "Fm-3m", "share_of_atoms": 0.806, "formation_energy_eV_per_atom": -0.195, "structure_is_from": "the Materials Project"}, {"formula": "Mg", "share_of_atoms": 0.167}, {"formula": "Co", "share_of_atoms": 0.028}], "energy_above_that_mixture_meV_per_atom": 7}, "notes_on_the_results": {"notes": ["The relaxed crystal is itself among the listed phases, one from Alexandria."]}, "run_times": {"relaxation_and_ground_state": ["The learned potential PET-OMat, first guess at the structure, which DFT may not use (6 atoms): 11 s on 4 vCPUs (AMD EPYC).", "r²SCAN single point, 2 runs (6 atoms, spin-polarised): 12 s (5×5×5 k-mesh) and 18 s (432 k-points, light settings) on 4 vCPUs (AMD EPYC).", "r²SCAN relaxation (6 atoms, 8×8×8 k-mesh, spin-polarised, 6 steps): 18 s on 4 vCPUs (AMD EPYC).", "r²SCAN relaxation, 2 runs (spin-polarised): 14 s (12 atoms, 256 k-points, 5 steps) and 16 s (6 atoms, 8×8×8 k-mesh, 6 steps) on 16 vCPUs (AMD EPYC).", "r²SCAN single point, 10 runs: from 6 s (6 atoms, 432 k-points, light settings) to 36 s (12 atoms, 216 k-points, spin-polarised, light settings) on 4 vCPUs (AMD EPYC), summing to 2.8 min.", "r²SCAN single point (12 atoms, 500 k-points, spin-polarised): 16 s on 16 vCPUs (AMD EPYC).", "r²SCAN single point with band energies (6 atoms, 10×10×10 k-mesh, bands at 108 k-points, spin-polarised): 26 s on 4 vCPUs (AMD EPYC).", "Together these used 29 vCPU-minutes."]}}